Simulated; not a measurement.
{"formula": "Na3Tl3NiBr8", "space_group": "R-3m", "property": "relaxed structure and formation energy", "method": {"name": "r²SCAN+U+rVV10 (U = 2.4 eV on Ni)", "program": "our DFT code", "known_error": "On oxides and halides with a U in our tests, it missed measured formation enthalpies by 0.03 eV per atom and volumes by 2% on average. Its competing phases and elements may have used any of our builds. Put on one zero, their energies agreed within 0.13 meV per atom in nine of ten, but about one magnetic run in fifty ended in another state."}, "notes": ["A learned potential took the relaxation's first steps, and DFT finished it. No distortion of lower symmetry was looked for, except any that an order of spins or orbitals brings, so the crystal may be unstable against one.", "The values with spin–orbit coupling rest on a further run, with no atom moved and the spins started along c. All the others leave it out. In our tests on six compounds, our DFT code and VASP differed by 0.01 eV per atom on average in the coupling's effect on the formation energy.", "The hull is built from a list of measured and predicted phases of these elements, in the same method. Most of those were relaxed by a learned potential and then loosely by DFT, which in a few left the potential's cell as it was.", "The energies of the metals with a U, and of O₂, F₂ and Cl₂, each have a shift that is fitted to measured formation enthalpies.", "A label such as Br1 counts that element's sites, in the structure's order.", "The formation energy is relative to bcc Na, hcp Tl, Ni's fitted energy and solid Br₂.", "Our list of phases has no other structure of this formula, so none was compared.", "Its gap is called direct or indirect in the zone of the magnetic cell, which is twice as large as the crystal's primitive cell and folds its bands.", "In our tests on five chlorides and bromides, the gap in r²SCAN with a U was up to 1.5 eV too narrow.", "r²SCAN+U+rVV10 can choose the wrong magnetic order, or give one to a crystal that really has none."], "values": {"formation_energy_eV_per_atom": -1.182, "energy_above_hull_meV_per_atom": 53, "band_gap_eV": 2.12, "gap_is_direct": false, "least_direct_gap_eV": 2.22, "density_g_per_cm3": 4.92, "volume_Å3_per_atom": 31.06, "magnetic_order": "antiferromagnetic", "kind_of_order_is_decided_in_this_method": true, "net_moment_μB_per_formula_unit": 0.0, "formation_energy_with_spin_orbit_eV_per_atom": -1.146, "band_gap_with_spin_orbit_eV": 2.06, "dimensions_of_bonding": 3, "is_polar": false, "nearest_neighbours_Å": {"Ni–Br": 2.62, "Na–Br": 2.92, "Tl–Br": 3.27}, "neighbours": {"Na": "6 Br (2 at 2.92 and 4 at 2.96 Å) [NaBr₆ octahedron, angles 77 to 103°]", "Tl": "6 Br (2 at 3.27 and 4 at 3.29 Å)", "Ni": "6 Br at 2.62 Å [NiBr₆ octahedron]", "Br1": "3 Na at 2.92 Å and 3 Tl at 3.27 Å", "Br2": "1 Ni at 2.62 Å, 2 Na at 2.96 Å and 2 Tl at 3.29 Å"}, "lowest_mixture_of_other_formulas": [{"formula": "NaBr", "space_group": "Fm-3m", "share_of_atoms": 0.4, "formation_energy_eV_per_atom": -1.8, "structure_is_from": "the Materials Project"}, {"formula": "TlBr", "space_group": "Pm-3m", "share_of_atoms": 0.4, "formation_energy_eV_per_atom": -0.954, "structure_is_from": "the Materials Project"}, {"formula": "NiBr2", "space_group": "R-3m", "share_of_atoms": 0.2, "formation_energy_eV_per_atom": -0.666, "structure_is_from": "the Materials Project"}], "energy_above_that_mixture_meV_per_atom": 53}, "structure": {"cell": {"a": 8.373, "c": 23.021}, "sites": [["Na", "9d", 0.5, 0, 0.5], ["Tl", "9e", 0.5, 0, 0], ["Ni", "3b", 0, 0, 0.5], ["Br", "6c", 0, 0, 0.2377], ["Br", "18h", 0.1486, 0.8514, 0.5643]], "relaxed_in": "r²SCAN+U+rVV10 (U = 2.4 eV on Ni)", "before_relaxation": {"source": "a calculated one from the Alexandria database", "space_group": "R-3m", "cell": {"a": 8.647, "c": 23.164}, "sites": [["Na", "9d", 0.5, 0, 0.5], ["Tl", "9e", 0.5, 0, 0], ["Ni", "3b", 0, 0, 0.5], ["Br", "6c", 0, 0, 0.2382], ["Br", "18h", 0.1447, 0.8553, 0.5636]]}}, "notes_on_the_results": {"notes": ["Through its 6 Br, Na shares edges with 4 Na, 4 Tl and 2 Ni, and corners with 6 Tl. Through its 6 Br, Tl shares edges with 4 Na, 4 Tl and 2 Ni, and corners with 6 Na. Through its 6 Br, Ni shares edges with 6 Na and 6 Tl.", "The spins lie 8.4 Å or more apart and hardly couple, so they would be paramagnetic at all but the lowest temperatures.", "Occupations of the d shells' natural orbitals, out of 1 for each spin, with U = 2.4 eV on Ni: Ni, majority 1.00 × 5 and minority 1.00 × 3, 0.18 × 2."]}, "run_times": {"relaxation_and_ground_state": ["The learned potential PET-OMat, first guess at the structure, which DFT may not use (15 atoms): 9 s on 4 vCPUs (AMD EPYC).", "Our DFT code, r²SCAN+U+rVV10 single point, 4 runs (15 atoms): from 9 s (16 k-points, light settings) to 21 s (25 k-points, spin-polarised) on 4 vCPUs (Intel Xeon), summing to 69 s.", "Our DFT code, r²SCAN+U+rVV10 single point, 3 runs (30 atoms, spin-polarised, light settings): from 10 s (16 k-points) to 18 s (8 k-points) on 16 vCPUs (Intel Xeon), summing to 40 s.", "Our DFT code, r²SCAN+U+rVV10 relaxation, 3 runs (spin-polarised): from 13 s (15 atoms, 108 k-points, 2 steps) to 41 s (30 atoms, 54 k-points, 2 steps) on 16 vCPUs (Intel Xeon), summing to 69 s.", "Our DFT code, r²SCAN+U+rVV10 single point with band energies, 3 runs (30 atoms, spin-polarised): from 27 s (8 k-points, bands at 12 k-points) to 2.1 min (54 k-points, bands at 36 k-points) on 16 vCPUs (Intel Xeon), summing to 4.4 min.", "Our DFT code, r²SCAN+U+rVV10+SOC single point with band energies (30 atoms, 8 k-points, bands at 12 k-points): 56 s on 16 vCPUs (Intel Xeon).", "Together these used 2.0 vCPU-hours."]}}